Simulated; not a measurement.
{"material": "amorphous Ta₀.₆Si₀.₄O₂.₃ on 4H-SiC", "family": "amorphous insulators on GaN and silicon carbide", "design": {"channel": "4H-SiC", "host": "Ta", "guest": "Si", "share": 0.4, "nitrogen": 0}, "what": "one cell of amorphous Ta₀.₆Si₀.₄O₂.₃", "formula": "Ta18O69Si12", "method": "Quenched from the melt with the learned potential PET-MAD, which also gave the vibrations, and relaxed with its cell in r²SCAN (our DFT code). The gap with vibrations is from one snapshot, so its difference from the gap at rest is noisy. A gap is at Γ. It passes over one filled level for every 20 anions, and up to as many empty ones that are spread over fewer than ten atoms. The optical permittivity is from r²SCAN in VASP.", "check_against_measurements": {"summary": "Barriers for holes were compared with 18 photoemission values from three groups, mostly of simple oxides on GaN. A change of insulator within one group's values was 0.63 eV off, against 1.03 eV for predicting no change, but among the metal oxides alone it was hardly better than predicting no change. Barriers for electrons failed the same check (1.6 eV off, no better than no change), and oxynitrides, the interface's own dipole and the other properties are unchecked.", "properties": {"barrier for holes": {"bar": "missed, with an error in a change of 0.63 eV, where 0.5 was allowed and predicting no change gives 1.03", "least_change_taken_as_resolved": "0.65 eV"}}, "failed": {"barrier for electrons": "an error in a change of 1.63 eV, against a bar of 0.50 and 1.60 for predicting no change"}}, "known_limit": "Against 12 measured cases on GaN and SiC, ten of this method's conduction edges were within about 0.8 eV, as often high as low. MgO's was about 3 eV too low, and that of an oxide of Al and Ti 1.5 eV too high. So a change in the barrier for electrons between insulators was no better than predicting none.", "caveats": ["By our own rule, a cell is partly crystallised if its cations' strongest Bragg peak is over half a perfect crystal's. Glassy ones have 0.15 to 0.4 of it, and some lie between.", "The hybrid's gaps of these glasses can miss those of real films by about 2 eV either way. Silica's is 9.9 eV against a measured 8.9 (Afanas'ev and Stesmans, 2000), and MgO's barriers on GaN are 2.3 eV for holes and 0.1 for electrons, against a measured 1.2 and 2.8 (Supardan and colleagues, 2019)."], "quench_ps": 13.8, "partly_crystallised": false, "density_g_cm3": 4.966, "optical_permittivity_zz": 3.155, "gap_ev": {"r2scan": 4.362, "hse06": 5.41, "dielectric_dependent_pbe0": 6.826, "dielectric_dependent_pbe0_with_vibrations": 6.412}, "cations": {"Si": {"anions_around": 4.0, "median_bond_angstrom": 1.621}, "Ta": {"anions_around": 5.222, "median_bond_angstrom": 1.917}}, "largest_force_left_ev_angstrom": 0.023, "structure_from_learned_potential": {"lattice_angstrom": [[11.56, 0.0, 0.0], [0.0, 11.56, 0.0], [0.0, 0.0, 11.56]], "sites_fractional": [["Si", 0.153, 0.0618, 0.6003], ["Si", 0.5407, 0.786, 0.181], ["Si", 0.7649, 0.3788, 0.918], ["Ta", 0.4533, 0.5701, 0.7013], ["Ta", 0.0542, 0.6436, 0.2449], ["O", 0.3871, 0.5194, 0.3373], ["O", 0.2999, 0.9146, 0.1013], ["Ta", 0.7936, 0.1137, 0.2323], ["O", 0.8316, 0.5631, 0.6139], ["O", 0.2751, 0.996, 0.5928], ["O", 0.0412, 0.0572, 0.0684], ["O", 0.7253, 0.7725, 0.5926], ["O", 0.6099, 0.5334, 0.0748], ["Si", 0.4199, 0.9772, 0.0657], ["O", 0.3975, 0.1609, 0.753], ["O", 0.0387, 0.7487, 0.7032], ["O", 0.8172, 0.2309, 0.6758], ["O", 0.9787, 0.3831, 0.5427], ["O", 0.8259, 0.4226, 0.7963], ["O", 0.6157, 0.1051, 0.8143], ["O", 0.4543, 0.1023, 0.4008], ["O", 0.0743, 0.775, 0.1229], ["Si", 0.7406, 0.6556, 0.6707], ["O", 0.8851, 0.0006, 0.3045], ["Ta", 0.0793, 0.8803, 0.7992], ["O", 0.7854, 0.9799, 0.6883], ["Ta", 0.9285, 0.1589, 0.0156], ["Ta", 0.8435, 0.3993, 0.6339], ["O", 0.4317, 0.0407, 0.9433], ["O", 0.2216, 0.626, 0.231], ["O", 0.0103, 0.2977, 0.9693], ["O", 0.2878, 0.355, 0.7474], ["O", 0.4644, 0.9485, 0.7433], ["O", 0.9514, 0.8254, 0.891], ["O", 0.0423, 0.7701, 0.3573], ["Ta", 0.4697, 0.1975, 0.2622], ["Ta", 0.1769, 0.6825, 0.6421], ["O", 0.0909, 0.5718, 0.562], ["O", 0.9816, 0.5943, 0.889], ["O", 0.5447, 0.869, 0.294], ["Ta", 0.3628, 0.3904, 0.4379], ["O", 0.6257, 0.3811, 0.917], ["O", 0.6312, 0.0968, 0.2757], ["O", 0.1873, 0.4588, 0.9198], ["Ta", 0.778, 0.1152, 0.7817], ["Ta", 0.6908, 0.3745, 0.3756], ["Ta", 0.5055, 0.4113, 0.0337], ["O", 0.7941, 0.6967, 0.7905], ["Ta", 0.5585, 0.979, 0.406], ["O", 0.8326, 0.4536, 0.0183], ["O", 0.6658, 0.726, 0.1819], ["Si", 0.0768, 0.4647, 0.4762], ["O", 0.8931, 0.6349, 0.2143], ["O", 0.9071, 0.8902, 0.5114], ["O", 0.7012, 0.9758, 0.4837], ["O", 0.4327, 0.4918, 0.562], ["O", 0.778, 0.2486, 0.3467], ["Ta", 0.3693, 0.8678, 0.6361], ["Ta", 0.1364, 0.9196, 0.101], ["O", 0.1865, 0.1908, 0.6405], ["O", 0.7144, 0.3922, 0.5353], ["O", 0.4241, 0.5037, 0.8564], ["O", 0.8096, 0.6869, 0.0065], ["O", 0.6204, 0.5839, 0.6935], ["O", 0.2666, 0.762, 0.5362], ["Si", 0.7828, 0.8997, 0.572], ["O", 0.1166, 0.9656, 0.2604], ["Ta", 0.0319, 0.4632, 0.9756], ["O", 0.5435, 0.2997, 0.1459], ["O", 0.7253, 0.4901, 0.2735], ["O", 0.8942, 0.2272, 0.1656], ["O", 0.2336, 0.8243, 0.7473], ["O", 0.9052, 0.0675, 0.87], ["O", 0.435, 0.6992, 0.1969], ["O", 0.4243, 0.084, 0.1582], ["O", 0.0378, 0.5164, 0.3544], ["O", 0.0862, 0.0423, 0.4791], ["O", 0.3397, 0.2825, 0.3048], ["Ta", 0.7538, 0.5972, 0.1303], ["Si", 0.3113, 0.4117, 0.8725], ["Si", 0.3151, 0.2402, 0.6732], ["O", 0.2027, 0.4027, 0.465], ["O", 0.5195, 0.8785, 0.0768], ["O", 0.7924, 0.2392, 0.9192], ["O", 0.5367, 0.3285, 0.3773], ["O", 0.0682, 0.0078, 0.6996], ["O", 0.4755, 0.893, 0.5123], ["O", 0.4488, 0.728, 0.6872], ["Si", 0.8876, 0.7012, 0.8924], ["Si", 0.3546, 0.5861, 0.2173], ["O", 0.7903, 0.0628, 0.0811], ["Si", 0.4792, 0.0666, 0.8148], ["O", 0.3768, 0.3257, 0.9614], ["Ta", 0.0117, 0.9299, 0.3835], ["O", 0.2783, 0.5864, 0.7181], ["O", 0.0568, 0.5154, 0.1179], ["O", 0.3841, 0.4979, 0.1124], ["O", 0.3796, 0.2717, 0.5543], ["O", 0.1541, 0.9266, 0.9329]]}, "structure_after_r2scan": {"lattice_angstrom": [[11.336, -0.117, 0.254], [-0.117, 11.646, 0.256], [0.254, 0.256, 11.914]], "sites_fractional": [["Si", 0.1591, 0.053, 0.5968], ["Si", 0.5293, 0.8021, 0.1947], ["Si", 0.7646, 0.3695, 0.9122], ["Ta", 0.4485, 0.5672, 0.6859], ["Ta", 0.0495, 0.645, 0.239], ["O", 0.3975, 0.5167, 0.3252], ["O", 0.3008, 0.9297, 0.0814], ["Ta", 0.8011, 0.115, 0.2345], ["O", 0.8363, 0.5671, 0.6108], ["O", 0.2865, 0.9974, 0.6093], ["O", 0.0359, 0.0524, 0.0577], ["O", 0.7349, 0.7766, 0.6034], ["O", 0.6113, 0.5296, 0.0892], ["Si", 0.4247, 0.9993, 0.0727], ["O", 0.3973, 0.1565, 0.7515], ["O", 0.0323, 0.7432, 0.7001], ["O", 0.832, 0.2332, 0.6741], ["O", 0.9894, 0.3965, 0.5497], ["O", 0.8115, 0.4203, 0.7875], ["O", 0.6197, 0.1035, 0.7978], ["O", 0.449, 0.092, 0.4119], ["O", 0.0766, 0.7751, 0.1194], ["Si", 0.7436, 0.6532, 0.6713], ["O", 0.8999, 0.0106, 0.3074], ["Ta", 0.0725, 0.8694, 0.7956], ["O", 0.7955, 0.9852, 0.6752], ["Ta", 0.9242, 0.1562, 0.0073], ["Ta", 0.8447, 0.4036, 0.6319], ["O", 0.4515, 0.0673, 0.9542], ["O", 0.2183, 0.6189, 0.2317], ["O", 0.0178, 0.2893, 0.964], ["O", 0.272, 0.3337, 0.7655], ["O", 0.4525, 0.9434, 0.7751], ["O", 0.9367, 0.8134, 0.8842], ["O", 0.0426, 0.7709, 0.3444], ["Ta", 0.4627, 0.1935, 0.2792], ["Ta", 0.1747, 0.687, 0.6315], ["O", 0.0939, 0.5989, 0.5311], ["O", 0.9815, 0.5883, 0.8879], ["O", 0.5215, 0.8618, 0.3155], ["Ta", 0.3679, 0.3963, 0.4399], ["O", 0.624, 0.3819, 0.9317], ["O", 0.6316, 0.0942, 0.2857], ["O", 0.1867, 0.459, 0.9223], ["Ta", 0.7871, 0.111, 0.7728], ["Ta", 0.6942, 0.3732, 0.3783], ["Ta", 0.5041, 0.4069, 0.0486], ["O", 0.7841, 0.6743, 0.7958], ["Ta", 0.5615, 0.9751, 0.4124], ["O", 0.8449, 0.4305, 0.0026], ["O", 0.6582, 0.7446, 0.1902], ["Si", 0.0782, 0.4812, 0.4685], ["O", 0.8849, 0.6437, 0.2147], ["O", 0.9192, 0.8898, 0.505], ["O", 0.7122, 0.9703, 0.4751], ["O", 0.4406, 0.5005, 0.544], ["O", 0.781, 0.2533, 0.3363], ["Ta", 0.3754, 0.8695, 0.6579], ["Ta", 0.135, 0.9221, 0.0875], ["O", 0.1826, 0.1815, 0.6393], ["O", 0.7226, 0.389, 0.5309], ["O", 0.417, 0.4946, 0.8308], ["O", 0.8017, 0.67, 0.0081], ["O", 0.6185, 0.5812, 0.6802], ["O", 0.2759, 0.7809, 0.5427], ["Si", 0.7926, 0.9026, 0.5675], ["O", 0.125, 0.9654, 0.2444], ["Ta", 0.0245, 0.4592, 0.9815], ["O", 0.54, 0.2992, 0.1601], ["O", 0.7167, 0.4988, 0.2819], ["O", 0.8992, 0.2262, 0.1546], ["O", 0.2297, 0.8094, 0.7522], ["O", 0.9046, 0.0618, 0.8684], ["O", 0.4282, 0.7064, 0.189], ["O", 0.4148, 0.0928, 0.1706], ["O", 0.0253, 0.5157, 0.35], ["O", 0.1132, 0.029, 0.4722], ["O", 0.3354, 0.279, 0.3216], ["Ta", 0.7377, 0.6142, 0.1474], ["Si", 0.3074, 0.4038, 0.8738], ["Si", 0.3079, 0.2354, 0.6798], ["O", 0.2061, 0.4211, 0.4604], ["O", 0.5239, 0.9043, 0.0988], ["O", 0.789, 0.2307, 0.9105], ["O", 0.5376, 0.3212, 0.3847], ["O", 0.0637, 0.993, 0.6896], ["O", 0.4947, 0.9043, 0.5426], ["O", 0.4478, 0.7248, 0.6939], ["Si", 0.8787, 0.6853, 0.891], ["Si", 0.3545, 0.5857, 0.213], ["O", 0.7868, 0.0606, 0.0923], ["Si", 0.4799, 0.0697, 0.8198], ["O", 0.3778, 0.3327, 0.9696], ["Ta", 0.0273, 0.9301, 0.3758], ["O", 0.2699, 0.5753, 0.6906], ["O", 0.0459, 0.5202, 0.1152], ["O", 0.3813, 0.5033, 0.1091], ["O", 0.3743, 0.2842, 0.5647], ["O", 0.1443, 0.9184, 0.9235]]}, "run_times": ["r²SCAN and HSE06 on the channel's crystal in our DFT code (8 atoms): 8 s on 16 vCPUs (Intel Xeon).", "melt, quench and vibrations of the glass with PET-MAD, 6 runs (99 atoms): 1,942 to 2,043 s each on 4 vCPUs (AMD EPYC).", "r²SCAN relaxation of the glass in our DFT code, 6 runs (99 atoms): 217 to 488 s each on 16 vCPUs (AMD EPYC, Intel Xeon).", "levels of the glass in our DFT code, once with HSE06 and twice with dielectric-dependent PBE0, 6 runs (99 atoms): 219 to 528 s each on 16 vCPUs (AMD EPYC, Intel Xeon).", "melt and quench of the insulator on the channel with PET-MAD, 10 runs (279 atoms): 925 to 2,031 s each on 16 vCPUs (AMD EPYC, Intel Xeon).", "r²SCAN relaxation of the stack in our DFT code, 10 runs (375 atoms): 217 to 557 s each on 16 vCPUs (AMD EPYC, Intel Xeon)."]}